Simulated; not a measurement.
{"formula": "LaV2Al20", "space_group": "Fd-3m", "property": "optical response and colour of a metal", "method": {"name": "r²SCAN", "program": "dft", "known_error": "In our tests on 21 metals, its reflectance near 633 nm missed the measured one by 4 percentage points in the median, but by 19 to 28 in copper, TiN and AuAl₂, and in an earlier test by 38 in VN."}, "notes": ["The spectrum is that of independent particles, without local fields or spin–orbit coupling. The free electrons' damping isn't calculated, but taken as 0.1 eV. The transitions between bands are smeared by 0.1 eV, and their lifetimes, which would smooth peaks and dips, are left out.", "A reflectance is a flat surface's at normal incidence, and the colour is that of its mirror reflection in daylight. They and ε are means over polarisations. The film is free-standing and has that mean ε, and the sunlight is AM1.5G. The sphere is far smaller than the wavelength, and a value for a range is a mean over photon energy.", "r²SCAN misplaces the f levels of La, so the transitions from or to them are unreliable.", "The lowest plasmon is taken as the first energy at which ε₁ rises through zero with an ε₂ under 2, or under 5 if that zero is sharp. The strongest peak of energy loss can lie far higher. Over 8 eV ε₁ often grazes zero, so the plasmon can be many eV wide, and another zero could have counted. Its energy hasn't been tested against measurement."], "structure": {"origin_choice": 2, "cell": {"a": 14.488}, "sites": [["La", "8a", 0.125, 0.125, 0.125], ["V", "16d", 0.5, 0.5, 0.5], ["Al", "16c", 0, 0, 0], ["Al", "48f", 0.4874, 0.125, 0.125], ["Al", "96g", 0.0584, 0.0584, 0.3268]], "relaxed_in": "r²SCAN", "starting_structure": "a measured one from the Crystallography Open Database"}, "values": {"unscreened_plasma_energy_of_free_electrons_eV": 2.85, "lowest_plasmon_eV": 15.93, "interband_onset_eV": null, "reflectance_percent": {"450 nm": 62, "550 nm": 67, "633 nm": 69, "650 nm": 71}, "permittivity_at_633_nm": {"ε1": -14, "ε2": 25}, "interband_ε2": {"0.5 eV": 142, "0.75 eV": 131, "1 eV": 98, "1.25 eV": 64, "1.5 eV": 43, "2 eV": 25, "3 eV": 19, "5 eV": 8.4}, "plasmonic_quality_−ε1/ε2_at_633_nm": 0.55, "colour_CIELAB": {"L*": 85, "a*": -1, "b*": 4, "C*": 4}, "sunlight_absorbed_by_an_opaque_piece_percent": 28, "daylight_through_a_10_nm_film_percent": 16, "absorption_of_a_small_sphere_in_water_um2_per_um3": {"400 to 700 nm": 11, "700 to 1350 nm": 2.3}, "mean_interband_ε2_from_800_to_2500_nm": 93}, "ground_state": {"method": "r²SCAN", "program": "dft", "energy_above_hull_meV_per_atom": 0, "magnetic_order": "none"}, "notes_on_the_results": {"notes": ["The mean ε₁ first rises through zero at 0.56 eV, but with an ε₂ of 135 that is too damped to count as a plasmon. The lowest zero that is sharp, or has little loss, is the plasmon at 15.93 eV.", "The mean ε₂ of the transitions between bands is already over 1 at 0.3 eV, the lowest energy that is looked at, so no onset is given. A clear window, in which it stays under 1 just above the plasmon, is looked for only where the plasmon lies under 5 eV.", "The absorption of a small sphere of it in water has no strong, clear peak between 0.5 and 5 eV, but rises to 44 μm² per μm³ by 5 eV. The sphere's plasmon needs ε₁ near −3.5 and a small ε₂."]}, "run_times": {"this_property": ["r²SCAN single point with independent-particle optics (46 atoms, 5×5×5 k-mesh, 269 empty bands): 22 min on 16 vCPUs (AMD EPYC)."]}}